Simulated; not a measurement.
{"formula": "Mn5Ti(PO4)6", "space_group": "P1", "property": "electric field gradients and quadrupole couplings", "method": {"name": "r²SCAN+U (U = 1.7 eV on Mn and 1.4 eV on Ti)", "program": "dft", "known_error": "In our tests on 74 crystals, none a known magnet or with a U, 83 quadrupole couplings lay typically 10% from the measured ones, but small ones can be far off, and in four salts with nearly degenerate d orbitals Fe's Mössbauer splittings were mostly 1.6 to 3 times too large."}, "notes": ["The gradients are for atoms at rest. Vzz is the tensor's principal value of largest size. A coupling is the size of eQVzz/h, for the isotope's tabulated quadrupole moment Q (Stone, IAEA, INDC(NDS)-0833, 2021). A site's number counts its element's sites in the structure's order.", "The gradients are those of the magnetic state, whose order, uneven filling of the orbitals or slight distortion can give a site a gradient or an asymmetry that the structure's symmetry forbids. Where it makes a site's atoms differ, the largest is given. An NQR line leaves out the hyperfine field of that order, which would split it.", "The remaining notes are on the crystal's structure and ground state.", "In our tests on oxides of divalent Mn or Ni, the gap in r²SCAN with a U was mostly too narrow, by up to 1.8 eV.", "r²SCAN+U can choose the wrong magnetic order, or give one to a crystal that really has none."], "caution": "Some of these results are doubtful; see the notes after them.", "structure": {"cell": {"a": 8.374, "b": 8.447, "c": 8.545, "alpha": 119.58, "beta": 118.69, "gamma": 90.01}, "sites": [["Mn", "1a", 0, 0, 0], ["Mn", "1a", 0.0651, 0.3502, 0.7042], ["Mn", "1a", 0.4963, 0.4972, 0.9917], ["Mn", "1a", 0.5658, 0.8535, 0.71], ["Mn", "1a", 0.6354, 0.2072, 0.4119], ["Ti", "1a", 0.1315, 0.7124, 0.4178], ["P", "1a", 0.3165, 0.8085, 0.9113], ["P", "1a", 0.3196, 0.3932, 0.2058], ["P", "1a", 0.3239, 0.1117, 0.5079], ["P", "1a", 0.7982, 0.8878, 0.484], ["P", "1a", 0.8127, 0.3113, 0.2011], ["P", "1a", 0.8241, 0.61, 0.9241], ["O", "1a", 0.1311, 0.8428, 0.8913], ["O", "1a", 0.1372, 0.2325, 0.0781], ["O", "1a", 0.1423, 0.0651, 0.3066], ["O", "1a", 0.3049, 0.6119, 0.8886], ["O", "1a", 0.3116, 0.41, 0.0284], ["O", "1a", 0.3153, 0.2789, 0.697], ["O", "1a", 0.3174, 0.7733, 0.7148], ["O", "1a", 0.3223, 0.5895, 0.3699], ["O", "1a", 0.3306, 0.9446, 0.5398], ["O", "1a", 0.497, 0.9642, 0.1096], ["O", "1a", 0.5015, 0.3632, 0.3381], ["O", "1a", 0.5081, 0.1626, 0.526], ["O", "1a", 0.626, 0.7278, 0.2631], ["O", "1a", 0.6308, 0.3492, 0.0782], ["O", "1a", 0.6345, 0.5439, 0.8929], ["O", "1a", 0.7736, 0.9053, 0.6559], ["O", "1a", 0.8038, 0.1175, 0.0287], ["O", "1a", 0.8069, 0.7762, 0.8929], ["O", "1a", 0.823, 0.0823, 0.5079], ["O", "1a", 0.8288, 0.3031, 0.3843], ["O", "1a", 0.8575, 0.4517, 0.7637], ["O", "1a", 0.9865, 0.8461, 0.5162], ["O", "1a", 0.9922, 0.4701, 0.3128], ["O", "1a", 0.9941, 0.6831, 0.1522]], "relaxed_in": "r²SCAN+U (U = 1.7 eV on Mn and 1.4 eV on Ti)", "starting_structure": "a calculated one from the Materials Project"}, "values": {"sites": {"Mn1": {"Vzz_1e21_V_per_m2": -7.23, "asymmetry": 0.12, "Vzz_axis": "towards a neighbouring O", "isotope": "55Mn", "quadrupole_coupling_size_MHz": 57.7, "highest_NQR_line_MHz": 17.3}, "Mn2": {"Vzz_1e21_V_per_m2": -4.99, "asymmetry": 0.75, "Vzz_axis": "at 27° to its shortest bond (to O)", "isotope": "55Mn", "quadrupole_coupling_size_MHz": 39.8, "highest_NQR_line_MHz": 11.0}, "Mn3": {"Vzz_1e21_V_per_m2": 1.03, "asymmetry": 0.56, "Vzz_axis": "at 65° to its shortest bond (to O)", "isotope": "55Mn", "quadrupole_coupling_size_MHz": 8.21, "highest_NQR_line_MHz": 2.34}, "Mn4": {"Vzz_1e21_V_per_m2": -4.9, "asymmetry": 0.84, "Vzz_axis": "at 26° to its shortest bond (to O)", "isotope": "55Mn", "quadrupole_coupling_size_MHz": 39.1, "highest_NQR_line_MHz": 10.6}, "Mn5": {"Vzz_1e21_V_per_m2": -7.86, "asymmetry": 0.31, "Vzz_axis": "towards a neighbouring O", "isotope": "55Mn", "quadrupole_coupling_size_MHz": 62.7, "highest_NQR_line_MHz": 18.5}, "Ti": {"Vzz_1e21_V_per_m2": 0.55, "asymmetry": 0.6, "isotope": "49Ti", "quadrupole_coupling_size_MHz": 3.31, "highest_NQR_line_MHz": 0.682}, "P1": {"Vzz_1e21_V_per_m2": -2.64, "asymmetry": 0.68}, "P2": {"Vzz_1e21_V_per_m2": 1.25, "asymmetry": 0.03}, "P3": {"Vzz_1e21_V_per_m2": -2.39, "asymmetry": 0.94}, "P4": {"Vzz_1e21_V_per_m2": -2.0, "asymmetry": 0.79}, "P5": {"Vzz_1e21_V_per_m2": 1.17, "asymmetry": 0.12}, "P6": {"Vzz_1e21_V_per_m2": -2.06, "asymmetry": 0.68}, "O1": {"Vzz_1e21_V_per_m2": 11.1, "asymmetry": 0.19, "isotope": "17O", "quadrupole_coupling_size_MHz": 6.88, "highest_NQR_line_MHz": 2.05}, "O2": {"Vzz_1e21_V_per_m2": 11.3, "asymmetry": 0.21, "isotope": "17O", "quadrupole_coupling_size_MHz": 6.96, "highest_NQR_line_MHz": 2.07}, "O3": {"Vzz_1e21_V_per_m2": 9.27, "asymmetry": 0.25, "isotope": "17O", "quadrupole_coupling_size_MHz": 5.74, "highest_NQR_line_MHz": 1.7}, "O4": {"Vzz_1e21_V_per_m2": -10.6, "asymmetry": 0.9, "isotope": "17O", "quadrupole_coupling_size_MHz": 6.55, "highest_NQR_line_MHz": 1.76}, "O5": {"Vzz_1e21_V_per_m2": -10.4, "asymmetry": 0.99, "isotope": "17O", "quadrupole_coupling_size_MHz": 6.47, "highest_NQR_line_MHz": 1.71}, "O6": {"Vzz_1e21_V_per_m2": -10.7, "asymmetry": 0.9, "isotope": "17O", "quadrupole_coupling_size_MHz": 6.63, "highest_NQR_line_MHz": 1.78}, "O7": {"Vzz_1e21_V_per_m2": 9.34, "asymmetry": 0.59, "isotope": "17O", "quadrupole_coupling_size_MHz": 5.78, "highest_NQR_line_MHz": 1.64}, "O8": {"Vzz_1e21_V_per_m2": 9.58, "asymmetry": 0.53, "isotope": "17O", "quadrupole_coupling_size_MHz": 5.93, "highest_NQR_line_MHz": 1.7}, "O9": {"Vzz_1e21_V_per_m2": 9.34, "asymmetry": 0.57, "isotope": "17O", "quadrupole_coupling_size_MHz": 5.78, "highest_NQR_line_MHz": 1.64}, "O10": {"Vzz_1e21_V_per_m2": 9.07, "asymmetry": 0.14, "isotope": "17O", "quadrupole_coupling_size_MHz": 5.61, "highest_NQR_line_MHz": 1.68}, "O11": {"Vzz_1e21_V_per_m2": 11.2, "asymmetry": 0.21, "isotope": "17O", "quadrupole_coupling_size_MHz": 6.93, "highest_NQR_line_MHz": 2.06}, "O12": {"Vzz_1e21_V_per_m2": 10.9, "asymmetry": 0.21, "isotope": "17O", "quadrupole_coupling_size_MHz": 6.75, "highest_NQR_line_MHz": 2.01}, "O13": {"Vzz_1e21_V_per_m2": 12.7, "asymmetry": 0.2, "isotope": "17O", "quadrupole_coupling_size_MHz": 7.86, "highest_NQR_line_MHz": 2.34}, "O14": {"Vzz_1e21_V_per_m2": 12.4, "asymmetry": 0.23, "isotope": "17O", "quadrupole_coupling_size_MHz": 7.66, "highest_NQR_line_MHz": 2.27}, "O15": {"Vzz_1e21_V_per_m2": 12.4, "asymmetry": 0.28, "isotope": "17O", "quadrupole_coupling_size_MHz": 7.65, "highest_NQR_line_MHz": 2.26}, "O16": {"Vzz_1e21_V_per_m2": 9.24, "asymmetry": 0.54, "isotope": "17O", "quadrupole_coupling_size_MHz": 5.72, "highest_NQR_line_MHz": 1.63}, "O17": {"Vzz_1e21_V_per_m2": 9.68, "asymmetry": 0.89, "isotope": "17O", "quadrupole_coupling_size_MHz": 5.99, "highest_NQR_line_MHz": 1.62}, "O18": {"Vzz_1e21_V_per_m2": 9.57, "asymmetry": 0.98, "isotope": "17O", "quadrupole_coupling_size_MHz": 5.92, "highest_NQR_line_MHz": 1.57}, "O19": {"Vzz_1e21_V_per_m2": 9.82, "asymmetry": 0.9, "isotope": "17O", "quadrupole_coupling_size_MHz": 6.08, "highest_NQR_line_MHz": 1.63}, "O20": {"Vzz_1e21_V_per_m2": 9.8, "asymmetry": 0.83, "isotope": "17O", "quadrupole_coupling_size_MHz": 6.07, "highest_NQR_line_MHz": 1.65}, "O21": {"Vzz_1e21_V_per_m2": 9.67, "asymmetry": 0.44, "isotope": "17O", "quadrupole_coupling_size_MHz": 5.99, "highest_NQR_line_MHz": 1.73}, "O22": {"Vzz_1e21_V_per_m2": 9.44, "asymmetry": 0.15, "isotope": "17O", "quadrupole_coupling_size_MHz": 5.85, "highest_NQR_line_MHz": 1.75}, "O23": {"Vzz_1e21_V_per_m2": 9.63, "asymmetry": 0.09, "isotope": "17O", "quadrupole_coupling_size_MHz": 5.96, "highest_NQR_line_MHz": 1.79}, "O24": {"Vzz_1e21_V_per_m2": 9.54, "asymmetry": 0.1, "isotope": "17O", "quadrupole_coupling_size_MHz": 5.9, "highest_NQR_line_MHz": 1.77}}}, "ground_state": {"method": "r²SCAN+U", "program": "dft", "energy_above_hull_meV_per_atom": 37, "magnetic_order": "ferrimagnetic", "kind_of_order_is_decided_in_this_method": false}, "notes_on_the_results": {"notes": ["By Löwdin's projections, Mn1's d orbitals hold 4.92 electrons, and dxy + dx²−y² − (dxz + dyz)/2 − dz² is −0.47, with z along the axis of Vzz; Mn2's d orbitals hold 5.16 electrons, and dxy + dx²−y² − (dxz + dyz)/2 − dz² is −0.02, with z along the axis of Vzz; Mn5's d orbitals hold 4.93 electrons, and dxy + dx²−y² − (dxz + dyz)/2 − dz² is −0.49, with z along the axis of Vzz. These counts move charge from anions to cations, so they compare only between sites with like neighbours, and to about 0.03 electron. A positive imbalance makes Vzz more positive, but uneven p orbitals, which aren't counted, often outweigh it.", "Where the asymmetry is near 1, Vzz's sign and axis say little.", "The remaining notes are on the crystal's structure and ground state.", "The magnetic order is undecided, since the lowest states are too close to rank with confidence.", "The electrons with a U may settle in several states, and this is the lowest that a search found in this cell."]}, "run_times": {"this_property": ["r²SCAN+U single point with electric field gradients (36 atoms, 144 k-points, spin-polarised): 3.6 min on 16 vCPUs (AMD EPYC).", "r²SCAN+U single point (36 atoms, 144 k-points, spin-polarised): 6.0 min on 16 vCPUs (AMD EPYC).", "Together these used 2.6 vCPU-hours."]}}